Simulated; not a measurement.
{"formula": "RaEu2PdO5", "space_group": "P4/mbm", "property": "relaxed structure and formation energy", "method": {"name": "r²SCAN", "program": "our DFT code", "known_error": "On oxides and halides in our tests, it missed measured formation enthalpies by 0.07 eV per atom and volumes by 1% on average."}, "notes": ["DFT took every step of the relaxation. No distortion of lower symmetry was looked for, except any that an order of spins or orbitals brings, so the crystal may be unstable against one.", "The values with spin–orbit coupling rest on a further run, with no atom moved and the spins started along c. All the others leave it out. In our tests on six compounds, our DFT code and VASP differed by 0.01 eV per atom on average in the coupling's effect on the formation energy.", "The hull is built from a list of measured and predicted phases of these elements, in the same method. Most of those were relaxed by a learned potential and then loosely by DFT, which in a few left the potential's cell as it was.", "In our tests the cohesive energies of 22 transition metals missed by 0.4 eV per atom on average, and a compound carries its elements' errors in proportion.", "A label such as O1 counts that element's sites, in the structure's order.", "Our list of phases has no other structure of this formula, so none was compared.", "Nearly all the compounds of Ra from which the hull is built are copies of like elements' compounds, so a missing competing phase is likelier than usual.", "r²SCAN puts Eu's filled 4f levels too high, which narrows the gap of a compound of divalent Eu or closes it, and its volume can be 5% too small. It also binds trivalent Eu too weakly, by about 0.6 eV for each Eu atom beyond its usual error, in our test against measurement.", "Radium has no stable isotope, so this crystal is radioactive.", "Beside the open 4f shell of trivalent Ce, Eu or Yb, the gap in r²SCAN usually opens at the 4f levels, and was 4 to 8 times too narrow in our tests on five oxides.", "r²SCAN can choose the wrong magnetic order, or give one to a crystal that really has none."], "caution": "Some of these results are doubtful; see the notes after them.", "values": {"formation_energy_eV_per_atom": -2.526, "energy_above_hull_meV_per_atom": 0, "cohesive_energy_eV_per_atom": 5.21, "band_gap_eV": 0.1, "gap_is_direct": false, "least_direct_gap_eV": 0.16, "density_g_per_cm3": 8.9, "volume_Å3_per_atom": 14.84, "magnetic_order": "ferromagnetic", "kind_of_order_is_decided_in_this_method": false, "net_moment_μB_per_formula_unit": 12.0, "formation_energy_with_spin_orbit_eV_per_atom": -2.541, "band_gap_with_spin_orbit_eV": 0.1, "dimensions_of_bonding": 3, "is_polar": false, "nearest_neighbours_Å": {"Pd–O": 2.0, "Eu–O": 2.29, "Ra–O": 2.97}, "neighbours": {"Ra": "10 O (2 at 2.97 and 8 at 3.00 Å)", "Eu": "8 O (2 at 2.29, 2 at 2.48 and 4 at 2.58 Å)", "Pd": "4 O at 2.00 Å [PdO₄ square, angles 83 to 97°]", "O1": "4 Eu at 2.48 Å and 2 Ra at 2.97 Å", "O2": "1 Pd at 2.00 Å, 3 Eu (1 at 2.29 and 2 at 2.58 Å) and 2 Ra at 3.00 Å"}, "shortest_distances_of_other_pairs_Å": {"Eu–Eu": 3.31, "Ra–Pd": 3.36, "Eu–Pd": 3.4, "Ra–Eu": 3.87}, "lowest_mixture_of_other_formulas": [{"formula": "Eu2O3", "space_group": "Ia-3", "share_of_atoms": 0.556, "formation_energy_eV_per_atom": -3.137}, {"formula": "RaPdO2", "space_group": "Cmcm", "share_of_atoms": 0.444, "formation_energy_eV_per_atom": -1.717, "structure_is_by_analogy": true}], "energy_above_that_mixture_meV_per_atom": -20}, "structure": {"cell": {"a": 6.711, "c": 5.933}, "sites": [["Ra", "2a", 0, 0, 0], ["Eu", "4h", 0.1743, 0.6743, 0.5], ["Pd", "2d", 0, 0.5, 0], ["O", "2b", 0, 0, 0.5], ["O", "8k", 0.3603, 0.8603, 0.253]], "relaxed_in": "r²SCAN", "before_relaxation": {"source": "a guess, made by putting other elements into another crystal's structure, with its cell estimated from like compounds, by learned potentials and a fit to DFT's volumes", "space_group": "P4/mbm", "cell": {"a": 6.716, "c": 5.902}, "sites": [["Ra", "2a", 0, 0, 0], ["Eu", "4h", 0.1736, 0.6736, 0.5], ["Pd", "2d", 0, 0.5, 0], ["O", "2b", 0, 0, 0.5], ["O", "8k", 0.358, 0.858, 0.25]]}}, "notes_on_the_results": {"notes": ["Through its 10 O, Ra shares faces with 8 Eu, edges with 4 Ra and 4 Pd, and corners with 2 Ra and 8 Eu. Through its 8 O, Eu shares faces with 4 Ra and 5 Eu, edges with 2 Pd, and corners with 4 Ra, 2 Eu and 2 Pd. Through its 4 O, Pd shares edges with 4 Ra and 4 Eu, and corners with 4 Eu.", "The formation energy is relative to bcc Ra, distorted bcc Eu (antiferromagnetic in r²SCAN), fcc Pd (ferromagnetic in r²SCAN, unlike the real metal; the moments lower that metal by about 10 meV per Pd atom) and O₂ molecules.", "The relaxed crystal is itself among the listed phases, one built by analogy with a form of BaEu₂PdO₅.", "Its Eu has a moment of about 6 μB, which marks it as trivalent, or nearly so. The real trivalent ion has no moment in its ground state, since its orbital moment, which is left out here, cancels its spin. r²SCAN also puts its one empty majority-spin 4f level at or just above the Fermi level, which closes any real gap or makes it far too narrow.", "The magnetic order is undecided, since the states that were compared may fill their orbitals differently.", "A distortion to a lower symmetry shifts atoms by up to 0.08 Å, which is averaged out in the structure that is given. Before that averaging, half of Eu has 8 O at 2.30 to 2.62 Å and half has 8 O at 2.29 to 2.65 Å.", "The band gap is indirect, from a point near k = (0, 0, 0.38) to R. Both edges of the gap belong to the majority spin. The least direct gap within one spin lies at a point near k = (0.47, 0.3, 0.5). Here k is in the reciprocal axes of the conventional cell.", "Spin–orbit coupling changes the gap by at most a third, and on average narrows the direct gaps by under a third of the least one, so the bands are taken not to be inverted by it."]}, "run_times": {"relaxation_and_ground_state": ["Our DFT code, r²SCAN single point, 9 runs (18 atoms, spin-polarised): from 83 s (36 k-points) to 8.7 min (96 k-points, light settings) on 4 vCPUs (Intel Xeon), summing to 41 min.", "Our DFT code, r²SCAN single point, 12 runs (spin-polarised): from 14 s (36 atoms, 75 k-points, light settings) to 6.2 min (18 atoms, 160 k-points) on 16 vCPUs, summing to 24 min.", "Our DFT code, r²SCAN relaxation, 6 runs (18 atoms, spin-polarised): from 3.6 min (144 k-points, 7 steps) to 18 min (144 k-points, 11 steps) on 16 vCPUs, summing to 53 min.", "Our DFT code, r²SCAN relaxation (18 atoms, 160 k-points, spin-polarised, 11 steps): 37 min on 32 vCPUs (Intel Xeon).", "Our DFT code, r²SCAN relaxation, with its SCF unconverged (18 atoms, 160 k-points, spin-polarised): 5.2 min on 16 vCPUs (AMD EPYC).", "Our DFT code, r²SCAN single point with band energies, 3 runs (18 atoms, spin-polarised): from 65 s (48 k-points, bands at 18 k-points) to 5.9 min (160 k-points, bands at 118 k-points) on 16 vCPUs, summing to 10 min.", "Our DFT code, r²SCAN+SOC single point with band energies, 2 runs (18 atoms, 48 k-points): 10 min (bands at 18 k-points) and 30 min (with a search for the band edges over many further k-points) on 16 vCPUs (Intel Xeon).", "Together these used 57 vCPU-hours."]}}